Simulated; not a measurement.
{"formula": "ScTe", "space_group": "P6_3/mmc", "property": "barrier to an atom's migration", "of": {"atom": "Sc", "mechanism": "vacancy", "path": "the easiest that leads in all three directions"}, "method": {"name": "r²SCAN in a supercell, on paths from nudged elastic bands in the learned potential PET-MAD", "program": "The DFT code, with UPET 0.3.1 and ASE 3.30 for the paths"}, "notes": ["The barrier is the least energy, above the lowest form of one isolated vacancy, at which the hops that were found join into one network in three directions. The energy to make the vacancy, its binding to other defects, and zero-point motion are left out.", "The supercell has 72 atoms and repeats every 12.4 Å, with the crystal's lattice held. The vacancy is neutral, since the crystal is a metal.", "The potential's own figures and the size corrections come from structures that the learned potential PET-MAD relaxed and DFT didn't. The potential was trained on r²SCAN.", "Each energy has its own size correction, for the strain between the defect and its periodic copies, which the potential finds in a cell of 216 atoms.", "The search follows a limited number of forms and hops, and can miss a lower path.", "Fixed settings of the search for hops, unless a run says otherwise: BFGS relaxes the defect's forms to 0.015 eV/Å or for 150 steps, whichever comes first. Each hop is first relaxed halfway along, in up to 5 of the roomiest ways past the atoms in between. Only hops that may bear on a barrier, and a few more, get a band, by one of those ways. Another way gets one only if its middle lies below that band's top, so a lower way can be missed. A band starts with 5 to 9 images between its ends, and has springs of 1 eV/Å² and the improved tangent. FIRE moves it to 0.3 eV/Å or for 25 steps, and then, with its top image climbing and looser limits for the others, to 0.04 eV/Å or for 80 steps. A band that passes a resting place is split there. A top image that hasn't settled is then moved on its own, by BFGS. A hop is given up if its ends relax to other places, if over 0.12 eV/Å is left on its top image, or if an atom jumps over 2.2 Å between images. In a larger cell BFGS relaxes each form and saddle to 0.01 eV/Å or for 110 steps, with a saddle kept from moving along its unstable mode, or along its band if none is found. It counts as lost there if its fastest atom's distance to one of its 4 nearest neighbours changes by over 0.3 Å. Any band still running 120 minutes into the search is stopped, and so is any relaxation at 180 minutes.", "Fixed settings of the denser bands in PET-MAD: up to 12 hops that still have no saddle, and may decide the easiest path or the barrier that was asked for, get such bands from two starts, and keep the lower. Those have 7 to 35 images between their ends, whatever number the run has set, and springs of 5 eV/Å². FIRE moves them whole for up to 250 steps, and only then do their top images climb, by BFGS. They are given up 220 minutes into the search, and in this potential the search's other two limits on time are 180 minutes longer than usual.", "Fixed settings of DFT's correction of a hop: it takes up to 10 quasi-Newton steps, which start from the potential's force constants and move no atom over 0.2 Å. They end once the next is predicted to change the energy by under 0.02 eV, or 0.06 after the last that is allowed, and that change is added. A saddle whose first forces reach 0.15 eV/Å (rms) is also tested by a step off it, if any step is left.", "The values leave out spin–orbit coupling.", "The remaining notes are on the crystal's structure and ground state.", "A real form can lie above another if it is made at high pressure or temperature. DFT can also misrank two forms, as r²SCAN puts rutile above anatase, and hcp Co above bcc."], "structure": {"cell": {"a": 4.132, "c": 13.735}, "sites": [["Sc", "4f", "1/3", "2/3", 0.6192], ["Te", "2a", 0, 0, 0], ["Te", "2c", "1/3", "2/3", 0.25]], "relaxed_in": "r²SCAN", "starting_structure": "a measured one from the Crystallography Open Database"}, "values": {"barrier_in_all_three_directions_eV": 2.0, "hops_calculated_in_DFT": [{"between": "two Sc sites", "length_Å": 3.59, "direction": "along c", "saddle_above_the_lowest_form_eV": 1.8}, {"between": "two Sc sites", "length_Å": 4.05, "saddle_above_the_lowest_form_eV": 2.0}], "neighbours_of_the_moving_atom": {"at_the_limiting_saddle": "3 Te at 2.65 to 2.75 Å and 2 Sc at 3.14 Å", "nearest_other_atom_there": "Te at 3.16 Å", "nearest_Te_there_had_they_not_moved": "2.26 to 2.66 Å", "nearest_Te_when_it_is_on_its_lattice_site": "6 at 2.89 to 2.99 Å"}, "size_correction_in_the_barrier_eV": -0.05, "by_the_learned_potential_alone": {"barrier_in_all_three_directions_eV": 1.79, "energies_along_the_limiting_hop_without_size_correction_eV": [0.0, 0.26, 0.98, 1.72, 1.84, 1.52, 0.74, 0.16, 0.0], "limiting_hop_bows_by_Å": 0.8}}, "ground_state": {"method": "r²SCAN", "program": "dft", "energy_above_hull_meV_per_atom": 19, "magnetic_order": "none"}, "notes_on_the_results": {"notes": ["On the potential's vacancy and saddle, r²SCAN found forces of 0.08 eV/Å (rms). Relaxing them in r²SCAN moved atoms by up to 0.28 Å. That took 1 step for the vacancy and 3 steps for the saddle.", "Of 5 candidate hops, the potential has a finished band for each. With no correction for the cell's size, it has the limiting hop's top at 1.84 eV. The lowest hops that this calculation left to the potential are one of 4.13 Å along a, with its top at 1.45 eV; one of 5.48 Å, at 1.90 eV; one of 5.79 Å, at 4.03 eV by a path that bows 2.7 Å.", "The easiest path, which crosses the crystal in the ab plane, takes 1.51 eV, by a calculation that rests partly on structures which only the potential relaxed.", "In the supercell the potential has 1.45 eV for the saddle that limits its own easiest path, and on the same structures, with no atom moved, a second potential, PET-OMat, has 1.48 eV.", "The remaining notes are on the crystal's structure and ground state.", "The crystal lies 19 meV per atom above another structure of this formula, one from the Materials Project in space group P6_3/mmc too but with its atoms arranged differently."]}, "run_times": {"this_property": ["The learned potential PET-MAD, relaxations and nudged elastic bands for a vacancy's hops, then single points of the smaller cell in PET-OMat (71 atoms, at least 5 paths, minima and saddles relaxed again with 215 atoms): 5.7 min on 16 vCPUs (AMD EPYC).", "The learned potential PET-MAD, finite-difference Hessian to precondition DFT's steps, 3 runs (71 atoms): 40 to 46 s each on 4 vCPUs (Intel Xeon), summing to 2.1 min.", "r²SCAN single point, 8 runs (71 atoms, 48 k-points): 91 s to 3.0 min each on 16 vCPUs (AMD EPYC), summing to 17 min.", "Together these used 6.2 vCPU-hours."]}}